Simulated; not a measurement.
{"formula": "Y2NiPt3Ga4", "space_group": "P-4m2", "property": "relaxed structure and formation energy", "method": {"name": "r²SCAN", "program": "dft", "known_error": "On magnetic metals in our tests, it missed measured formation enthalpies by 0.08 eV per atom and volumes by 2% on average. Its competing phases and elements may have used any of our builds. Put on one zero, their energies agreed within 0.13 meV per atom in nine of ten, but about one magnetic run in fifty ended in another state."}, "notes": ["A learned potential took the relaxation's first steps, and DFT finished it. No distortion of lower symmetry was looked for, except any that an order of spins or orbitals brings, so the crystal may be unstable against one.", "The values with spin–orbit coupling rest on a further run, with no atom moved and the spins started along c. All the others leave it out.", "The hull is built from a list of measured and predicted phases of these elements, in the same method. Most of those were relaxed by a learned potential and then loosely by DFT, which in a few left the potential's cell as it was.", "In our tests the cohesive energies of 22 transition metals missed by 0.4 eV per atom on average, and a compound carries its elements' errors in proportion.", "The states at the Fermi level are averaged over about 0.1 eV.", "A label such as Pt1 counts that element's sites, in the structure's order.", "The formation energy is relative to hcp Y (ferromagnetic in r²SCAN, unlike the real metal; the moments lower that metal by about 40 meV per Y atom), ferromagnetic fcc Ni, fcc Pt and α-Ga.", "Our list of phases has no other structure of this formula, so none was compared.", "r²SCAN can give a metal moments that are too large, or that the real one lacks, and can choose the wrong order."], "caution": "Some of these results are doubtful; see the notes after them.", "values": {"formation_energy_eV_per_atom": -0.942, "energy_above_hull_meV_per_atom": 35, "cohesive_energy_eV_per_atom": 5.07, "band_gap_eV": 0.0, "states_at_fermi_level_per_eV_per_atom": 0.53, "unenhanced_sommerfeld_coefficient_mJ_per_K2_per_mol_of_atoms": 1.26, "density_g_per_cm3": 10.24, "volume_Å3_per_atom": 17.85, "magnetic_order": "antiferromagnetic", "kind_of_order_is_decided_in_this_method": false, "net_moment_μB_per_formula_unit": 0.0, "formation_energy_with_spin_orbit_eV_per_atom": -0.932, "band_gap_with_spin_orbit_eV": 0.0, "states_at_fermi_level_with_spin_orbit_per_eV_per_atom": 0.5, "dimensions_of_bonding": 3, "is_polar": false, "nearest_neighbours_Å": {"Ni–Ga": 2.45, "Pt–Ga": 2.45, "Y–Pt": 3.12}, "neighbours": {"Y": "6 Pt (4 at 3.12 and 2 at 3.34 Å), 8 Ga (4 at 3.16 and 4 at 3.39 Å) and 2 Ni at 3.34 Å", "Ni": "4 Ga at 2.45 Å, 4 Pt at 2.89 Å and 4 Y at 3.34 Å [distorted cuboctahedron]", "Pt1": "4 Ga at 2.45 Å, 4 Ni at 2.89 Å and 4 Y at 3.34 Å [distorted cuboctahedron]", "Pt2": "5 Ga (1 at 2.47 and 4 at 2.55 Å) and 4 Y at 3.12 Å", "Ga1 and Ga2": "4 Pt at 2.55 Å, 4 Ga at 2.89 Å and 4 Y at 3.39 Å [distorted cuboctahedron]", "Ga3": "2 Ni at 2.45 Å, 3 Pt (2 at 2.45 and 1 at 2.47 Å) and 4 Y at 3.16 Å"}, "lowest_mixture_of_other_formulas": [{"formula": "Y4Pt7Ga6", "space_group": "Im-3m", "share_of_atoms": 0.567, "formation_energy_eV_per_atom": -1.127, "structure_is_from": "our own calculations"}, {"formula": "YPtGa", "space_group": "Pnma", "share_of_atoms": 0.2, "formation_energy_eV_per_atom": -1.203, "structure_is_from": "the Materials Project"}, {"formula": "Ni2Ga3", "space_group": "P-3m1", "share_of_atoms": 0.167, "formation_energy_eV_per_atom": -0.426, "structure_is_from": "the Materials Project"}, {"formula": "NiGa", "space_group": "P6/mmm", "share_of_atoms": 0.067, "formation_energy_eV_per_atom": -0.402, "structure_is_by_analogy": true}], "energy_above_that_mixture_meV_per_atom": 35}, "structure": {"cell": {"a": 4.082, "c": 10.71}, "sites": [["Y", "2g", 0, 0.5, 0.2472], ["Ni", "1a", 0, 0, 0], ["Pt", "1b", 0.5, 0.5, 0], ["Pt", "2g", 0, 0.5, 0.6424], ["Ga", "1c", 0.5, 0.5, 0.5], ["Ga", "1d", 0, 0, 0.5], ["Ga", "2g", 0, 0.5, 0.8728]], "relaxed_in": "r²SCAN", "before_relaxation": {"source": "a calculated one from the Alexandria database", "space_group": "P-4m2", "cell": {"a": 4.032, "c": 11.223}, "sites": [["Y", "2g", 0, 0.5, 0.2438], ["Ni", "1a", 0, 0, 0], ["Pt", "1b", 0.5, 0.5, 0], ["Pt", "2g", 0, 0.5, 0.6472], ["Ga", "1c", 0.5, 0.5, 0.5], ["Ga", "1d", 0, 0, 0.5], ["Ga", "2g", 0, 0.5, 0.8707]]}}, "notes_on_the_results": {"notes": ["The NiGa in the mixture lies 41 meV per atom below a measured form, which is in space group Pm-3m (COD 1523760).", "The magnetic order is undecided, since the lowest states are too close to rank with confidence."]}, "run_times": {"relaxation_and_ground_state": ["The learned potential PET-OMat, first guess at the structure, which DFT may not use (10 atoms): 11 s on 4 vCPUs (AMD EPYC).", "r²SCAN single point, 7 runs (10 atoms): from 13 s (196 k-points, light settings) to 56 s (486 k-points, spin-polarised) on 4 vCPUs (AMD EPYC), summing to 3.3 min.", "r²SCAN single point, 6 runs (spin-polarised): from 15 s (20 atoms, 100 k-points, light settings) to 51 s (20 atoms, 288 k-points) on 16 vCPUs (AMD EPYC), summing to 2.6 min.", "r²SCAN relaxation, 5 runs (spin-polarised): from 24 s (10 atoms, 200 k-points, 6 steps) to 83 s (20 atoms, 288 k-points, 4 steps) on 16 vCPUs (AMD EPYC), summing to 3.8 min.", "r²SCAN single point, 3 runs (spin-polarised, light settings): from 78 s (20 atoms, 128 k-points) to 4.3 min (40 atoms, 64 k-points) on 16 vCPUs (AMD EPYC), summing to 7.0 min.", "r²SCAN single point with band energies (20 atoms, 288 k-points, bands at 72 k-points, spin-polarised): 63 s on 16 vCPUs (AMD EPYC).", "r²SCAN single point with density of states (20 atoms, 75 k-points, 600-point k-mesh for the density of states, spin-polarised): 42 s on 16 vCPUs (AMD EPYC).", "r²SCAN+SOC single point with density of states (20 atoms, 75 k-points, 600-point k-mesh for the density of states): 97 s on 16 vCPUs (AMD EPYC).", "Together these used 4.7 vCPU-hours."]}}